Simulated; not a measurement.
{"step": "RuH2(PF3)4* → RuH2(PF3)3* + PF3*", "covered_by": "H*, 22 in the cell, or 13.6 a nm²", "face": "RuAl(100)", "about": "Part of a network of reactions for the thermal atomic layer deposition of RuAl on itself. The slab was cut from the crystal at rev-vdW-DF2's lattice (a = 2.993 Å), and is 8.8 Å thick, with its lowest 57% of atoms held and Al outermost. In rev-vdW-DF2 it had the lowest surface energy of 8 endings of 5 low-index faces that aren't polar, each in its smallest cell, at chemical potentials midway between those of the film's equilibria with its two neighbouring solids. In rev-vdW-DF2's tests of this slab with Cl, CO and an adatom, a finer k-mesh than the energies' moved an energy of adsorption by up to 0.02 eV (0.9%), a wider cell (where the site was the same) by 0.02 eV (0.9%), and more held layers by 0.02 eV (1.2%), where the percentages are of those energies' mean size.", "method": "Plane-wave PAW DFT in our DFT code. rev-vdW-DF2 made the structures and vibrations, from starts that learned potentials proposed, and r²SCAN+rVV10, optB88-vdW and RPBE are single points on those structures. optB88-vdW is close kin to rev-vdW-DF2, so their agreement shows little. RPBE has no dispersion, so it binds large fragments too weakly, to the slab and to each other. A star marks what is adsorbed. Energies are electronic, with no zero-point energy unless they say so. PET-MAD ran with D3 dispersion. The slab is Al72Ru54, with its lowest 72 atoms held, in a cell of 1.61 nm² by 27.5 Å, with a dipole correction. Its k-mesh is 2×2 shifted for structures and 3×3 for energies, which are extrapolated from a Gaussian smearing of 0.2 eV. Each energy had a search for lower electronic states. rev-vdW-DF2's also tested for a magnet, and the other methods have spin only where it found one. In a bond or a structure the slab's atoms are marked (s) and the layer's (l), and z is from the slab's highest atom under the layer alone. Atoms count as bonded within 1.22 times the sum of their covalent radii plus 0.1 Å, and hollows of different stacking aren't told apart. Wavenumbers are with the slab held still, so by the reduced mass the stretch of a bond to one of its atoms is too low, by up to about half where that atom is much the lighter. The layer is held still too, so the stretch of a heavy atom's bond to one of its light atoms can be several times too low. The layer's copies are spectators, and whatever the equation names is added to them. Every structure has that same count, which stay whole on the slab but are arranged anew, and its energy is taken against the layer alone, as its own search arranged it, which needn't be the lowest way. What is added can squeeze the spectators into the rest of a small cell, which can cost more than on a wide face at this coverage. Only a metal atom that is added, bare or in a complex, may bond to spectators, and not if one of its ligands is their like. Any other bond to one counts as another species, and so as another step. Whether such a layer would form, or last at a process's temperature, isn't tested here. Each reactant and product is at its lowest found, in a cell of its own with the whole layer. But RuH2(PF3)4* was sought by landing the free molecule, so a lower form may lie behind a barrier. A path may pass through such a form, and the values still count from the given one.", "the_layer_alone_in_rev-vdW-DF2": {"copies_by_their_bonds": {"H to 1 Ru": 13, "H to 1 Al": 9}}, "search": "The learned potential PET-MAD began 18 scans and 40 guesses with the bonds half made, tried tops in 112 further arrangements of the spectators, and refined the lowest. DFT tried 4 of its lowest paths, and a lower one may exist. Moves between sites, of the spectators too, are taken to be faster than the step.", "known_errors": ["Against 15 barriers of small molecules on Ru, Rh, Ir and NiAl, derived from measurements (three are those of functionals that match molecular beams, one of them RPBE), the mean absolute error was 0.41 eV (46% of the mean size) in rev-vdW-DF2, 0.50 (55%) in r²SCAN+rVV10, 0.35 (39%) in optB88-vdW and 0.16 (18%) in RPBE. On average rev-vdW-DF2 put the 7 from the gas 0.56 eV (77%) too low, the 5 splittings on the surface 0.29 eV (31%) too low and the 3 recombinations 0.28 eV (22%) too high. In rev-vdW-DF2, 29 differences between them of over 0.2 eV (0.87 on average) were 58% off, and 86% had the right sign. So rev-vdW-DF2 missed our pass mark (0.2 eV and 25%, with differences under 50% off and 85% right in sign). RPBE met it. Trends between faces are barely tested. No measured case had a halogen, a precursor or a large ligand, or was on Mo or a silicide.", "In all 26 whole reactions that were checked against tabulated enthalpies (of metal halides, carbonyls and RuO₄), all four methods put the way from the gaseous precursor to the film too far uphill, by a mean 1.6 to 1.9 eV a molecule (47% to 57% of the mean size). Their spread doesn't show this error, and how it's shared among the steps is unknown.", "That check is of clean faces. Among spectators only two values were checked, water's binding among O on Ru and CO's barrier to burning among O on Rh (with 0.44 of a layer, against the measured 0.5), and the mean absolute error was 0.18 eV (20% of the mean size) in rev-vdW-DF2, 0.33 (37%) in r²SCAN+rVV10, 0.18 (21%) in optB88-vdW and 0.27 (30%) in RPBE. These are too few for a pass.", "A lower arrangement may exist. A fragment that is no step's reactant has seldom had such a start.", "Of 161 random states and tops on covered faces, a search twice as long from another seed found one lower by over 0.1 eV for 29 (18%), by 1.12 eV at most, and only a higher one for 25. It found one for 1 of the 2 that had none.", "In 14 random cases with no spin in the narrower cells, VASP's r²SCAN+rVV10 gave the saddles' heights over their two ends within 0.008 eV of this program's on average (1.0% of their mean size), and 0.04 eV at worst."], "outcome": "On the lowest proposed path DFT couldn't converge this step's saddle, so the barrier is only an estimate, which may be too high or too low. The top is no stationary point: DFT relaxed it with its reacting coordinates held where PET-MAD's path was highest, and with springs on any other bond within the adsorbate that was about to part. Its distances from the slab were held too, as a first relaxation slid away from that point or was otherwise unsound. ", "in_rev-vdW-DF2": {"apart": {"RuH2(PF3)4*": "F to 1 Al (×2)"}, "at_the_top": {"bonds_to_the_slab_Å": {"Ru1–Al(s)": [3.11], "F10–Al(s)": [1.94], "F12–Al(s)": [1.95], "F14–Al(s)": [2.06], "F16–Al(s)": [2.07], "H18–Al(s)": [1.73], "H19–Al(s)": [1.82]}, "own_bonds_Å": {"Ru1–P3": 2.2, "F2–P3": 1.57, "P3–F4": 1.56, "P3–F5": 1.57, "Ru1–P7": 2.79, "F6–P7": 1.58, "P7–F8": 1.58, "P7–F9": 1.58, "Ru1–P11": 2.28, "F10–P11": 2.12, "P11–F12": 1.79, "P11–F13": 1.58, "Ru1–P15": 2.21, "F14–P15": 1.73, "P15–F16": 1.72, "P15–F17": 1.57, "Ru1–H18": 1.84, "Ru1–H19": 1.68}, "bader_charge_e": -2.21, "bader_charges_e": {"Ru1": 0.12, "F2": -0.79, "P3": 2.45, "F4": -0.79, "F5": -0.79, "F6": -0.79, "P7": 2.37, "F8": -0.78, "F9": -0.8, "F10": -0.83, "P11": 1.52, "F12": -0.85, "F13": -0.78, "F14": -0.84, "P15": 2.02, "F16": -0.85, "F17": -0.77}, "work_function_eV": {"the_layer_alone": 5.13, "with_it": 4.81}, "wavenumbers_cm-1": "158i 85i 7i 30 33 37 38 41 50 60 65 75 76 100 117 120 126 137 145 149 157 181 199 204 211 213 254 266 275 287 314 319 338 356 360 363 397 415 426 452 483 490 504 531 690 785 801 813 819 828 852 859 871 919 942 1439 1682", "to_the_nearest_spectators_Å": ["F10–H(l) 2.48", "H19–H(l) 2.50", "H18–H(l) 2.53"]}}, "notes": ["The clean face's top is no saddle."], "doubts": ["The barrier to getting through the layer from the gas has no estimate here, and may be what limits this step.", "Some of these results are doubtful; see the notes after them."], "notes_on_the_results": {"doubts": ["In rev-vdW-DF2 1 of 6 starts of RuH2(PF3)4* didn't stay as they were. The lowest of those became RuH2(PF2)2(PF3)2* + 2 F*, 1.98 eV below the given state, which may be short-lived.", "On PET-MAD 11 of 56 starts of RuH2(PF3)4* broke up, so it may split where it reaches the slab, as most of those starts put it in a ready hole in the layer. Its state is only the lowest that stayed whole."]}, "run_times": ["a search for a fragment's layers with the learned potential PET-MAD (164 atoms): 2,407 s on 16 vCPUs (Intel Xeon).", "anneals by molecular dynamics, and relaxations with a learned potential, and not DFT (148 atoms): 83 s on one shared H100.", "relaxations with a learned potential, and not DFT (148 atoms): 1 s on one shared H100.", "rev-vdW-DF2 relaxation of a slab in our DFT code, 4 runs (148 atoms): 71 to 135 s each on 16 vCPUs (AMD EPYC, Intel Xeon).", "rev-vdW-DF2 single point on a slab in our DFT code, with a search for lower electronic states, 4 runs (148 to 167 atoms): 49 to 952 s each on 16 vCPUs (AMD EPYC, Intel Xeon).", "a search for a fragment's poses with the learned potential PET-MAD (145 atoms): 1,086 s on 16 vCPUs (AMD EPYC).", "a search for a step's saddles with the learned potential PET-MAD, 2 runs (145 to 167 atoms): 4,026 to 4,252 s each on 16 vCPUs (Intel Xeon).", "a search for a fragment's poses among spectators with the learned potential PET-MAD (167 atoms): 1,010 s on 16 vCPUs (Intel Xeon).", "rev-vdW-DF2 search for a saddle and its ends in our DFT code, with the learned potential PET-MAD choosing the steps, 2 runs (167 atoms): 7,469 to 10,012 s each on 16 vCPUs (AMD EPYC).", "r²SCAN+rVV10 single point on a slab in our DFT code, with a search for lower electronic states, 2 runs (148 to 167 atoms): 517 to 610 s each on 16 vCPUs (Intel Xeon).", "optB88-vdW single point on a slab in our DFT code, with a search for lower electronic states, 2 runs (148 to 167 atoms): 98 to 239 s each on 16 vCPUs (AMD EPYC, Intel Xeon).", "RPBE single point on a slab in our DFT code, with a search for lower electronic states, 2 runs (148 to 167 atoms): 53 to 152 s each on 16 vCPUs (AMD EPYC, Intel Xeon).", "rev-vdW-DF2 relaxation of a held top in our DFT code, with the learned potential PET-MAD choosing the steps, 2 runs (167 atoms): 436 to 571 s each on 16 vCPUs (AMD EPYC).", "rev-vdW-DF2 force constants of an adsorbate by finite differences in our DFT code, 4 runs (167 atoms): 683 to 1,222 s each on 16 vCPUs (AMD EPYC, Intel Xeon)."]}